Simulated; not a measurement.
{"formula": "AgVO3", "space_group": "Cm", "property": "lattice thermal conductivity", "of": {"temperature_K": 600}, "method": {"name": "the phonons' Boltzmann equation with three-phonon, four-phonon and isotope scattering, and wave-like tunnelling between branches, on forces from r²SCAN", "program": "The DFT code, phono3py 4.13 and FourPhonon 1.3, with our own scripts for the force constants", "known_error": "In our tests near 300 K, some in PBEsol, crystals that were too anharmonic for this method or had imaginary modes came out at 0.3 to 4 times the measured value."}, "notes": ["The crystal is taken as perfectly ordered, and any mixing of its elements on one kind of site, as in a solid solution, would usually lower the conductivity, and greatly if their masses differ widely.", "An element's sites are numbered in the order in which the structure lists them.", "Wavevectors q are in the reciprocal axes of the conventional cell.", "The remaining notes are on the crystal's structure and ground state.", "r²SCAN puts Cu's and Ag's filled d levels too high, so such a compound's gap is typically 0.8 to 1.5 eV too narrow, and can close."], "caution": "Some of these results are doubtful; see the notes after them.", "structure": {"cell": {"a": 18.106, "b": 3.553, "c": 8.012, "beta": 104.64}, "sites": [["Ag", "2a", 0, 0, 0], ["Ag", "2a", 0.0988, 0, 0.7311], ["Ag", "2a", 0.2973, 0, 0.9079], ["Ag", "2a", 0.5508, 0, 0.3697], ["V", "2a", 0.2294, 0, 0.4303], ["V", "2a", 0.4205, 0, 0.6383], ["V", "2a", 0.6772, 0, 0.0944], ["V", "2a", 0.8719, 0, 0.3021], ["O", "2a", 0.1428, 0, 0.4645], ["O", "2a", 0.2005, 0, 0.1529], ["O", "2a", 0.2894, 0, 0.6247], ["O", "2a", 0.3601, 0, 0.3651], ["O", "2a", 0.4279, 0, 0.8517], ["O", "2a", 0.5129, 0, 0.6302], ["O", "2a", 0.5852, 0, 0.104], ["O", "2a", 0.6712, 0, 0.8814], ["O", "2a", 0.7389, 0, 0.3607], ["O", "2a", 0.8126, 0, 0.1024], ["O", "2a", 0.8989, 0, 0.575], ["O", "2a", 0.9587, 0, 0.27]], "relaxed_in": "r²SCAN", "starting_structure": "a calculated one from the Materials Project"}, "values": {"conductivity_W_per_m_K": null}, "ground_state": {"method": "r²SCAN", "program": "dft", "energy_above_hull_meV_per_atom": 0, "magnetic_order": "none"}, "notes_on_the_results": {"notes": ["The conductivity isn't settled, since at 600 K the calculated widths of its phonons are on average 15.4% of their frequencies, counting none as over 100%, and we trust this perturbation theory only up to 8%. The fitted force constants give no imaginary phonon.", "The solution itself came to 1.19 W/(m K), as a mean over directions. That and the figures below may be far off, and count as no values. In our tests, crystals that were too anharmonic mostly came out at 0.4 to 0.9 times their measured conductivities, but CuI at 4 times. The force constants were fitted to the forces in 142 randomly displaced supercells, with Born charges found by perturbation theory with r²SCAN.", "By direction, the solution came to 0.91 W/(m K) along a, 1.81 along b and 0.79 along c, and its principal values are 0.76, 0.99 and 1.81. The lowest lies 21° from c.", "The heat capacity is 3.07 MJ/(m³ K). In displacements as large as classical thermal motion's, the cubic forces are 23% of the harmonic ones. The strongest bonds set that figure, which says little of a loosely held atom. Over all the modes, most of which carry little heat, the phonons' widths are on average 15.4% of their frequencies. Four-phonon collisions make 20% of the scattering of those that carry the heat.", "Half of the heat is carried by phonons below 342 cm⁻¹, and nine tenths below 677, in a spectrum that reaches 914. Half is carried by free paths of over 0.75 nm, in modes that hold 3.2% of the heat capacity. Half is carried by phonons that are faster than 2.3 km/s, and half by those that live longer than 0.16 ps. These medians follow whichever modes still carry the heat, so more scattering can raise them. Those figures are of the mean over directions. In the worst one, half of the heat is carried by modes that hold 0.21% of the heat capacity, and the carriers' velocities have a median component that way of 1.8 km/s, and their lifetimes a median of 1.3 ps. In the best, those are 3.3%, 2.5 km/s and 0.14 ps.", "By frequency, in steps of 100 cm⁻¹ from zero, the shares of the heat are 31, 10, 3, 12, 8, 12, 17 and 4%, with 4% above 800. By branch, counted from the lowest at each wavevector, the first 6 carry 9, 9, 5, 1, 1 and 0%, and the other 54 together 75%.", "These are the 8 modes with the largest shares of the heat on this mesh of 330 wavevectors, each with its number of equivalent wavevectors, its frequency, speed and lifetime, and their joint share: branch 50 at q = (1/3, 1/11, 0), ×4, 640 cm⁻¹, 19 km/s, 0.15 ps, 2.3%; branch 3 at q = (1/3, 0, 0), ×2, 27 cm⁻¹, 3.8 km/s, 3.7 ps, 1.7%; branch 3 at q = (0, 0, 1/5), ×2, 36 cm⁻¹, 3.5 km/s, 2.8 ps, 1.6%; branch 50 at q = (0, 1/11, 1/5), ×4, 618 cm⁻¹, 17 km/s, 0.13 ps, 1.6%; branch 50 at q = (1/3, 1/11, −1/5), ×4, 610 cm⁻¹, 17 km/s, 0.12 ps, 1.5%; branch 1 at q = (1/3, 0, 0), ×2, 12 cm⁻¹, 2.6 km/s, 5.7 ps, 1.2%; branch 2 at q = (0, 1/11, 1/5), ×4, 26 cm⁻¹, 2.2 km/s, 2.9 ps, 1.1%; branch 1 at q = (1/3, 1/11, 0), ×4, 15 cm⁻¹, 2.1 km/s, 3.0 ps, 1.0%. The modes nearest Γ also stand for the longer waves that the mesh misses, so their shares, and those of the lowest frequencies, depend on the mesh. The four-phonon rates are sampled at random, so the lifetime and share of a mode that is scattered mostly that way can be far off.", "It would be 11% higher without four-phonon scattering, the same with one isotope of each element, and 1% lower by relaxation times, which treat every collision as resisting the flow. Tunnelling between modes gives 63% of it, or 0.75 W/(m K), which is left out of the shares of the heat above. Our own correction for the longest sound waves, which phono3py's mesh samples poorly, gives 2% of the conductivity. In grains of 100 nm, whose walls scatter every phonon, it is 1.18 W/(m K), or 99% as much. That includes 0.75 W/(m K) of tunnelling, which was calculated again with the walls' scattering added to the modes' widths. Of the heat in those grains, tunnelling aside, half is carried below 350 cm⁻¹ and nine tenths below 677, and the lowest three branches carry 23%. With tunnelling, the conductivity within such a grain is 0.90 W/(m K) along a, 1.81 along b and 0.78 along c. Tunnelling isn't calculated again for the mean values without four-phonon scattering and with one isotope of each element, but is held at 0.75 W/(m K).", "By the fitted force constants, the lowest optical mode at Γ is 49 cm⁻¹, moving the atoms mostly along b, with 95% of its kinetic energy on Ag (83% on Ag3); and the lowest mode of the waves that double the cell, at q = (1, 0, 1/2), is 8 cm⁻¹, moving the atoms mostly along b, with 57% of its kinetic energy on Ag (31% on Ag3 and 13% on Ag1), 22% on V and 21% on O. Under 40 cm⁻¹ the fit can be off by tens of cm⁻¹, and can hide a weak instability. A mode can be low because its atoms are heavy, so these shares needn't show which atom is held most loosely.", "At 600 K its phonons are strongly damped. Heat then also shifts their frequencies, which is left out, and can change the value by a third or more.", "In its harmonic spectrum, by frozen waves, a mode at Γ or on the zone's boundary is too soft, beside the calculation's noise, to be sure of its frequency or that it's real."]}, "run_times": {"this_property": ["Drawing of randomly displaced supercells: 3 s on 4 vCPUs (Intel Xeon).", "r²SCAN single point, 146 runs: from 8 s (60 atoms, 2×2×2 k-mesh) to 67 s (100 atoms, 18 k-points) on 16 vCPUs (AMD EPYC), summing to 51 min.", "r²SCAN DFPT permittivity and Born charges with their ground state (20 atoms, 80 k-points, further k-points of its own for the field's response): 3.0 min on 4 vCPUs (Intel Xeon).", "phono3py and FourPhonon, phonon Boltzmann transport with three-phonon scattering and randomly sampled four-phonon processes, after a fit of force constants to given forces (20 atoms, 330 three-phonon q-points): 14 min on 16 vCPUs (AMD EPYC).", "Together these used 17 vCPU-hours."]}}